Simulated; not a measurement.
{"formula": "Rb2S", "space_group": "Fm-3m", "property": "relaxed structure and formation energy", "method": {"name": "r²SCAN+rVV10", "program": "dft", "known_error": "On compounds with a large volume per atom in our tests, it missed measured formation enthalpies by 0.06 eV per atom and volumes by 1.7% on average. Its competing phases and elements may have used one too. Put on one zero, their energies agreed within 0.13 meV per atom in nine of ten, but about one magnetic run in fifty ended in another state."}, "notes": ["A learned potential took the relaxation's first steps, and DFT finished it. No distortion of lower symmetry was looked for, except any that an order of spins or orbitals brings, so the crystal may be unstable against one.", "The hull is built from a list of measured and predicted phases of these elements, in the same method. Most of those were relaxed by a learned potential and then loosely by DFT, which in a few left the potential's cell as it was.", "The formation energy is relative to bcc Rb and orthorhombic S₈.", "The gap in r²SCAN+rVV10 is typically 20 to 30% too narrow, by our tests."], "values": {"formation_energy_eV_per_atom": -1.228, "energy_above_hull_meV_per_atom": 0, "cohesive_energy_eV_per_atom": 2.81, "band_gap_eV": 2.28, "gap_is_direct": false, "least_direct_gap_eV": 2.69, "density_g_per_cm3": 2.95, "volume_Å3_per_atom": 38.15, "magnetic_order": "none", "dimensions_of_bonding": 3, "is_polar": false, "nearest_neighbours_Å": {"Rb–S": 3.34}, "neighbours": {"Rb": "4 S at 3.34 Å [RbS₄ tetrahedron]", "S": "8 Rb at 3.34 Å [SRb₈ cube]"}, "shortest_distances_of_other_pairs_Å": {"Rb–Rb": 3.85}, "lowest_mixture_of_other_formulas": [{"formula": "Rb2S2", "space_group": "P-62m", "share_of_atoms": 0.533, "formation_energy_eV_per_atom": -1.103, "structure_is_from": "the Materials Project"}, {"formula": "Rb6S", "space_group": "P-31m", "share_of_atoms": 0.467, "formation_energy_eV_per_atom": -0.463, "structure_is_from": "Alexandria"}], "energy_above_that_mixture_meV_per_atom": -423}, "measured": ["Measured at an unlisted temperature: a = 7.650 Å (Wyckoff, Crystal Structures, volume 1, 1963; COD 9009068). The relaxed volume is 2.2% larger.", "The measured enthalpy of formation is −1.25 eV per atom, at 298 K, taken here to be of the form with space group Fm-3m (quoted by Stevanović et al., Physical Review B, 2012).", "A measured enthalpy of formation is usually for about 298 K, and from the elements in their standard states. It includes zero-point motion and the heat that the compound and its elements take up from 0 K, which a calculated formation energy leaves out.", "Measured: cohesive energy 2.75 eV per atom (heats of formation).", "Measured: cohesive energy 189 kcal/mol (antifluorite).", "Measured: density 2.91 g/cm³ (293 K).", "Measured: density 2.9 g/cm³.", "Measured: density 2912 kg/m³ (298 K).", "Measured: formation enthalpy -83.2 kcal/mol (298 K).", "Measured: volume 37.31 Å³/atom (diffraction)."], "structure": {"cell": {"a": 7.707}, "sites": [["Rb", "8c", 0.25, 0.25, 0.25], ["S", "4a", 0, 0, 0]], "relaxed_in": "r²SCAN+rVV10", "before_relaxation": {"source": "a measured one from the Crystallography Open Database", "space_group": "Fm-3m", "cell": {"a": 7.65}, "sites": [["Rb", "8c", 0.25, 0.25, 0.25], ["S", "4a", 0, 0, 0]]}}, "notes_on_the_results": {"notes": ["Another structure of this formula, one from the Materials Project in space group Pnma, lies 1 meV per atom below the crystal, which counts as a tie, and its volume is about 11% smaller.", "The relaxed crystal is itself among the listed phases, one from the Materials Project, and the Materials Project or the COD lists a sample in its space group.", "No moments survive from a start with parallel spins.", "The band gap is indirect, from X to Γ. The least direct gap lies at Γ."]}, "run_times": {"relaxation_and_ground_state": ["r²SCAN+rVV10 single point (3 atoms, 5×5×5 k-mesh, spin-polarised): 5 s on 4 vCPUs (AMD EPYC).", "r²SCAN+rVV10 relaxation, 2 runs (3 atoms): 4 s (7×7×7 k-mesh, 2 steps) and 6 s (5×5×5 k-mesh, 4 steps) on 4 vCPUs (AMD EPYC).", "r²SCAN+rVV10 single point with band energies, 2 runs (3 atoms, 5×5×5 k-mesh): 3 s (bands at 6 k-points) and 4 s (bands at 33 k-points) on 4 vCPUs (AMD EPYC).", "Together these used 88 vCPU-seconds."]}}